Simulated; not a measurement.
{"formula": "LiAl", "space_group": "Fd-3m", "property": "relaxed structure and ground state", "method": {"name": "vdW-DF-cx", "program": "VASP 6.6.1", "in_general": "The crystal is relaxed with density functional theory in VASP, a plane-wave PAW code, using vdW-DF-cx, a nonlocal van der Waals functional, with spin. DFT starts from a learned potential's guess (PET-MAD or PET-OMat) where that lies near the starting structure, and from the starting structure too where the guess goes far. A few collinear magnetic orders are tried wherever a moment survives, and the relaxation keeps the starting symmetry unless such an order lowers it. All this is at 0 K, for perfectly ordered crystals, without zero-point energy, spin–orbit coupling or a Hubbard U. VASP gives the energies, forces and stresses, and our own optimiser moves the atoms and the cell, with the stress corrected for the finite cutoff."}, "values": {"volume_Å3_per_atom": 16.1, "density_g_per_cm3": 1.75, "formation_energy_eV_per_atom": -0.173, "band_gap_eV": 0.0, "magnetic_order": "none"}, "structure": {"origin_choice": 2, "cell": {"a": 6.363}, "sites": [["Li", "8a", 0.125, 0.125, 0.125], ["Al", "8b", 0.375, 0.375, 0.375]], "relaxed_in": "vdW-DF-cx", "starting_structure": "a calculated one from the Materials Project", "before_relaxation": {"space_group": "Fd-3m", "origin_choice": 2, "cell": {"a": 6.327}, "sites": [["Li", "8a", 0.125, 0.125, 0.125], ["Al", "8b", 0.375, 0.375, 0.375]]}}, "notes_on_the_results": {"notes": ["Relaxed LiAl: space group Fd-3m, 4 atoms in the primitive cell, 16.10 Å³ per atom, 1.75 g/cm³", "Neighbours: Li has 4 Li at 2.76 Å and 10 Al (4 at 2.76 and 6 at 3.18 Å). Al has 4 Al at 2.76 Å and 10 Li (4 at 2.76 and 6 at 3.18 Å).", "Formation energy: −0.173 eV per atom, from bcc Li (space group Im-3m) and fcc Al (space group Fm-3m).", "Magnetism: no moments survive from a start with parallel spins.", "Band gap (vdW-DF-cx): none, as the valence and conduction bands overlap, by at least 0.45 eV. The density of states at the Fermi level, averaged over about 0.1 eV, is 0.20 per eV per atom."]}, "run_times": {"this_calculation": ["VASP, vdW-DF-cx single point (4 atoms, 4×4×4 k-mesh, spin-polarised, light settings): 12 s on 16 vCPUs (AMD EPYC).", "The learned potential PET-OMat, finite-difference Hessian to precondition DFT's relaxation, 2 runs (4 atoms): 11 to 15 s each on 4 vCPUs (AMD EPYC).", "VASP, vdW-DF-cx relaxation, 2 runs (4 atoms, 3 steps): 25 s (7×7×7 k-mesh) and 30 s (12×12×12 k-mesh) on 16 vCPUs.", "VASP, vdW-DF-cx single point with band energies (4 atoms, 9×9×9 k-mesh, bands at 290 k-points): 34 s on 16 vCPUs (Intel Xeon).", "Together these used 29 vCPU-minutes."]}}